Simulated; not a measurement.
{"formula": "BaSr2SnS4", "space_group": "Imma", "property": "infrared spectrum", "method": {"name": "r²SCAN+rVV10, from the harmonic vibrations at Γ and the Born charges, with the response to a field in r²SCAN", "program": "dft", "known_error": "In our tests of r²SCAN on 200 measured infrared and Raman lines of 41 crystals, half of the frequencies were within 1.6% and nine in ten within 7%, soft ones worst, but no intensity was compared with a measurement."}, "notes": ["By symmetry, the optical modes are 4Ag + 2B1g + 3B2g + 3B3g, seen in Raman spectra alone; 11B1u + 8B2u + 8B3u, seen in infrared spectra alone; and 6Au, seen in neither.", "Only a few kinds of bond are examined in naming a mode's motion, so it may also stretch others.", "The lines are at their harmonic, transverse frequencies, and a negative one is imaginary. Stability away from Γ wasn't calculated. Intensities are areas, averaged over directions and for a mole of the formula as it's written. A relative one has the largest as 100, and is null where symmetry forbids the line. Brackets give the direction of the field that is absorbed. Only the main shares of the kinetic energy are given.", "The values leave out spin–orbit coupling.", "The remaining notes are on the crystal's structure and ground state.", "The gap in r²SCAN+rVV10 is typically 20 to 30% too narrow, by our tests."], "caution": "Some of these results are doubtful; see the notes after them.", "values": {"infrared_active_lines": 27, "strongest_line_cm-1": null, "as_calculated_for_the_unstable_structure": {"strongest_line_cm-1": 126, "its_intensity_km_per_mol": 504, "total_intensity_km_per_mol": 3780, "highest_polar_longitudinal_frequency_cm-1": 279, "lines": [{"frequency_cm-1": -69, "symmetry": "Au", "relative_intensity": null, "raman_active": false, "kinetic_energy": "Sn 66%, S 29%"}, {"frequency_cm-1": -54, "symmetry": "B2u (∥ b)", "relative_intensity": 78, "raman_active": false, "kinetic_energy": "Sn 61%, S 28%"}, {"frequency_cm-1": 19, "symmetry": "B2u (∥ b)", "relative_intensity": 6, "raman_active": false, "kinetic_energy": "Sn 48%, S 33%"}, {"frequency_cm-1": 22, "symmetry": "B1u (∥ c)", "relative_intensity": 77, "raman_active": false, "kinetic_energy": "Sn 55%, S 27%"}, {"frequency_cm-1": 59, "symmetry": "B1u (∥ c)", "relative_intensity": 2, "raman_active": false, "kinetic_energy": "Sn 63%, Ba 18%"}, {"frequency_cm-1": 62, "symmetry": "B3u (∥ a)", "relative_intensity": 7, "raman_active": false, "kinetic_energy": "Ba 72%, S 17%"}, {"frequency_cm-1": 69, "symmetry": "Au", "relative_intensity": null, "raman_active": false, "kinetic_energy": "Ba 39%, Sr 30%, S 17%"}, {"frequency_cm-1": 70, "symmetry": "B3u (∥ a)", "relative_intensity": 0, "raman_active": false, "kinetic_energy": "Ba 35%, Sn 28%, Sr 23%"}, {"frequency_cm-1": 71, "symmetry": "B2u (∥ b)", "relative_intensity": 1, "raman_active": false, "kinetic_energy": "Sn 30%, Sr 30%, Ba 23%"}, {"frequency_cm-1": 77, "symmetry": "B2u (∥ b)", "relative_intensity": 1, "raman_active": false, "kinetic_energy": "Sr 40%, S 33%, Sn 24%"}, {"frequency_cm-1": 79, "symmetry": "B3u (∥ a)", "relative_intensity": 41, "raman_active": false, "kinetic_energy": "Sr 47%, Sn 28%, S 25%"}, {"frequency_cm-1": 81, "symmetry": "B1u (∥ c)", "relative_intensity": 2, "raman_active": false, "kinetic_energy": "Ba 35%, Sr 34%, S 30%"}, {"frequency_cm-1": 99, "symmetry": "Au", "relative_intensity": null, "raman_active": false, "kinetic_energy": "Ba 54%, Sr 36%"}, {"frequency_cm-1": 102, "symmetry": "B3u (∥ a)", "relative_intensity": 3, "raman_active": false, "kinetic_energy": "Sr 61%, Ba 35%"}, {"frequency_cm-1": 105, "symmetry": "B1u (∥ c)", "relative_intensity": 0, "raman_active": false, "kinetic_energy": "Ba 50%, Sr 27%, Sn 19%"}, {"frequency_cm-1": 119, "symmetry": "Au", "relative_intensity": null, "raman_active": false, "kinetic_energy": "Sr 91%"}, {"frequency_cm-1": 119, "symmetry": "B1u (∥ c)", "relative_intensity": 4, "raman_active": false, "kinetic_energy": "Sr 91%"}, {"frequency_cm-1": 124, "symmetry": "B2u (∥ b)", "relative_intensity": 4, "raman_active": false, "kinetic_energy": "Sr 51%, S 42%", "motion": "stretches Sr–S"}, {"frequency_cm-1": 126, "symmetry": "B3u (∥ a)", "relative_intensity": 100, "raman_active": false, "kinetic_energy": "S 55%, Sr 40%", "motion": "stretches Sr–S"}, {"frequency_cm-1": 126, "symmetry": "B1u (∥ c)", "relative_intensity": 92, "raman_active": false, "kinetic_energy": "S 57%, Sr 23%", "motion": "stretches Sr–S"}, {"frequency_cm-1": 130, "symmetry": "B2u (∥ b)", "relative_intensity": 89, "raman_active": false, "kinetic_energy": "Sr 55%, S 42%", "motion": "stretches Sr–S"}, {"frequency_cm-1": 134, "symmetry": "Au", "relative_intensity": null, "raman_active": false, "kinetic_energy": "S 56%, Sr 29%", "motion": "stretches Sr–S"}, {"frequency_cm-1": 135, "symmetry": "B1u (∥ c)", "relative_intensity": 4, "raman_active": false, "kinetic_energy": "S 68%, Sr 17%", "motion": "stretches Sr–S"}, {"frequency_cm-1": 152, "symmetry": "B3g", "relative_intensity": null, "raman_active": true, "kinetic_energy": "S 100%", "motion": "stretches Sr–S"}, {"frequency_cm-1": 155, "symmetry": "Ag", "relative_intensity": null, "raman_active": true, "kinetic_energy": "S 100%", "motion": "stretches Sr–S"}, {"frequency_cm-1": 156, "symmetry": "B2g", "relative_intensity": null, "raman_active": true, "kinetic_energy": "S 100%", "motion": "stretches Sr–S"}, {"frequency_cm-1": 158, "symmetry": "B3u (∥ a)", "relative_intensity": 2, "raman_active": false, "kinetic_energy": "Sr 62%, Sn 21%, Ba 15%"}, {"frequency_cm-1": 160, "symmetry": "B1g", "relative_intensity": null, "raman_active": true, "kinetic_energy": "S 100%", "motion": "stretches Sr–S"}, {"frequency_cm-1": 162, "symmetry": "B1u (∥ c)", "relative_intensity": 6, "raman_active": false, "kinetic_energy": "Sr 66%, Ba 16%, Sn 15%"}, {"frequency_cm-1": 165, "symmetry": "B2u (∥ b)", "relative_intensity": 0, "raman_active": false, "kinetic_energy": "Sr 57%, Ba 30%"}, {"frequency_cm-1": 168, "symmetry": "B1u (∥ c)", "relative_intensity": 1, "raman_active": false, "kinetic_energy": "Sr 73%"}, {"frequency_cm-1": 207, "symmetry": "B1g", "relative_intensity": null, "raman_active": true, "kinetic_energy": "S 100%", "motion": "stretches Ba–S and Sr–S"}, {"frequency_cm-1": 207, "symmetry": "B2u (∥ b)", "relative_intensity": 84, "raman_active": false, "kinetic_energy": "S 79%, Sr 16%", "motion": "stretches Sr–S and Ba–S"}, {"frequency_cm-1": 208, "symmetry": "B3g", "relative_intensity": null, "raman_active": true, "kinetic_energy": "S 100%", "motion": "stretches Ba–S and Sr–S"}, {"frequency_cm-1": 208, "symmetry": "B3u (∥ a)", "relative_intensity": 83, "raman_active": false, "kinetic_energy": "S 80%", "motion": "stretches Sr–S and Ba–S"}, {"frequency_cm-1": 213, "symmetry": "B2g", "relative_intensity": null, "raman_active": true, "kinetic_energy": "S 100%", "motion": "stretches Ba–S and Sr–S"}, {"frequency_cm-1": 214, "symmetry": "Ag", "relative_intensity": null, "raman_active": true, "kinetic_energy": "S 100%", "motion": "stretches Ba–S and Sr–S"}, {"frequency_cm-1": 217, "symmetry": "B3g", "relative_intensity": null, "raman_active": true, "kinetic_energy": "S 100%", "motion": "stretches Sr–S"}, {"frequency_cm-1": 219, "symmetry": "B3u (∥ a)", "relative_intensity": 0, "raman_active": false, "kinetic_energy": "S 83%", "motion": "stretches Sr–S and Ba–S"}, {"frequency_cm-1": 221, "symmetry": "Ag", "relative_intensity": null, "raman_active": true, "kinetic_energy": "S 100%", "motion": "stretches Sr–S"}, {"frequency_cm-1": 221, "symmetry": "Au", "relative_intensity": null, "raman_active": false, "kinetic_energy": "S 86%", "motion": "stretches Sr–S and Ba–S"}, {"frequency_cm-1": 222, "symmetry": "B1u (∥ c)", "relative_intensity": 5, "raman_active": false, "kinetic_energy": "S 87%", "motion": "stretches Ba–S and Sr–S"}, {"frequency_cm-1": 224, "symmetry": "B1u (∥ c)", "relative_intensity": 57, "raman_active": false, "kinetic_energy": "S 86%", "motion": "stretches Sr–S and Ba–S"}, {"frequency_cm-1": 258, "symmetry": "B2g", "relative_intensity": null, "raman_active": true, "kinetic_energy": "S 100%", "motion": "stretches Ba–S and Sr–S"}, {"frequency_cm-1": 259, "symmetry": "Ag", "relative_intensity": null, "raman_active": true, "kinetic_energy": "S 100%", "motion": "stretches Ba–S and Sr–S"}]}}, "structure": {"cell": {"a": 8.586, "b": 8.603, "c": 12.142}, "sites": [["Ba", "4c", 0.25, 0.25, 0.25], ["Sr", "4a", 0, 0, 0], ["Sr", "4d", 0.25, 0.25, 0.75], ["Sn", "4b", 0, 0, 0.5], ["S", "8h", 0, 0.0102, 0.7491], ["S", "8i", 0.2484, 0.25, 0.505]], "relaxed_in": "r²SCAN+rVV10", "starting_structure": "a calculated one from the Alexandria database"}, "ground_state": {"method": "r²SCAN+rVV10", "program": "dft", "energy_above_hull_meV_per_atom": 86, "magnetic_order": "none"}, "notes_on_the_results": {"notes": ["The second strongest line, at 126 cm⁻¹, is 92% as strong as the strongest, so a small error could make them change places. No line or strength counts as a value, since the structure is unstable.", "The Born charges, as means over directions and each element's atoms, are 2.50 for Ba, 2.50 for Sr, 3.58 for Sn and −2.77 for S. A line's dipole needn't follow from the mean Born charges, since their principal values run from 1.94 to 3.02 for Ba, from 1.73 to 3.03 for Sr, from 2.95 to 4.24 for Sn and from −3.38 to −2.22 for S.", "An imaginary frequency means that in r²SCAN+rVV10 the crystal would distort along that vibration. Moving the atoms along the vibration at 69i cm⁻¹ would lower the space group to I2_12_12_1."]}, "run_times": {"this_property": ["r²SCAN+rVV10 finite-difference Γ-point phonons with their ground state (16 atoms, 48 k-points): 56 s on 16 vCPUs (AMD EPYC).", "r²SCAN DFPT permittivity and Born charges with their ground state (16 atoms, 48 k-points, further k-points of its own for the field's response): 49 s on 16 vCPUs (AMD EPYC).", "Together these used 28 vCPU-minutes."]}}